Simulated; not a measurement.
{"material": "amorphous Si₁O₁.₂₂N₀.₅₂ on 4H-SiC", "family": "amorphous insulators on GaN and silicon carbide", "design": {"channel": "4H-SiC", "host": "Si", "guest": "Si", "share": 0.4, "nitrogen": 0.3}, "what": "one cell of amorphous Si₁O₁.₂₂N₀.₅₂", "formula": "N22O53Si43", "method": "Quenched from the melt with the learned potential PET-MAD, which also gave the vibrations, and relaxed with its cell in r²SCAN (our DFT code). The gap with vibrations is from one snapshot, so its difference from the gap at rest is noisy. A gap is at Γ. It passes over one filled level for every 20 anions, and up to as many empty ones that are spread over fewer than ten atoms. The optical permittivity is from r²SCAN in VASP.", "check_against_measurements": {"summary": "Barriers for holes were compared with 18 photoemission values from three groups, mostly of simple oxides on GaN. A change of insulator within one group's values was 0.63 eV off, against 1.03 eV for predicting no change, but among the metal oxides alone it was hardly better than predicting no change. Barriers for electrons failed the same check (1.6 eV off, no better than no change), and oxynitrides, the interface's own dipole and the other properties are unchecked.", "properties": {"barrier for holes": {"bar": "missed, with an error in a change of 0.63 eV, where 0.5 was allowed and predicting no change gives 1.03", "least_change_taken_as_resolved": "0.65 eV"}}, "failed": {"barrier for electrons": "an error in a change of 1.63 eV, against a bar of 0.50 and 1.60 for predicting no change"}}, "known_limit": "Against 12 measured cases on GaN and SiC, ten of this method's conduction edges were within about 0.8 eV, as often high as low. MgO's was about 3 eV too low, and that of an oxide of Al and Ti 1.5 eV too high. So a change in the barrier for electrons between insulators was no better than predicting none.", "caveats": ["By our own rule, a cell is partly crystallised if its cations' strongest Bragg peak is over half a perfect crystal's. Glassy ones have 0.15 to 0.4 of it, and some lie between.", "The hybrid's gaps of these glasses can miss those of real films by about 2 eV either way. Silica's is 9.9 eV against a measured 8.9 (Afanas'ev and Stesmans, 2000), and MgO's barriers on GaN are 2.3 eV for holes and 0.1 for electrons, against a measured 1.2 and 2.8 (Supardan and colleagues, 2019)."], "quench_ps": 13.8, "partly_crystallised": false, "density_g_cm3": 2.446, "optical_permittivity_zz": 2.607, "gap_ev": {"r2scan": 3.92, "hse06": 4.884, "dielectric_dependent_pbe0": 6.876, "dielectric_dependent_pbe0_with_vibrations": 6.436}, "cations": {"Si": {"anions_around": 3.953, "median_bond_angstrom": 1.637}}, "largest_force_left_ev_angstrom": 0.018, "structure_from_learned_potential": {"lattice_angstrom": [[11.743, 0.0, 0.0], [0.0, 11.743, 0.0], [0.0, 0.0, 11.743]], "sites_fractional": [["O", 0.2403, 0.0416, 0.0418], ["Si", 0.4408, 0.6406, 0.61], ["O", 0.6411, 0.4836, 0.1304], ["O", 0.5098, 0.3463, 0.0177], ["Si", 0.874, 0.7389, 0.6079], ["O", 0.8841, 0.3086, 0.3758], ["Si", 0.5482, 0.1832, 0.4377], ["O", 0.8276, 0.8975, 0.1134], ["O", 0.4069, 0.7635, 0.5352], ["Si", 0.9461, 0.6476, 0.252], ["O", 0.9125, 0.2511, 0.9472], ["O", 0.3027, 0.8006, 0.842], ["N", 0.6648, 0.4586, 0.7033], ["O", 0.0182, 0.7856, 0.9385], ["O", 0.0727, 0.5242, 0.6949], ["N", 0.0966, 0.2188, 0.0914], ["N", 0.3518, 0.6525, 0.3414], ["O", 0.5784, 0.2527, 0.1909], ["Si", 0.6164, 0.3539, 0.7723], ["Si", 0.8729, 0.016, 0.057], ["O", 0.1572, 0.019, 0.2458], ["O", 0.603, 0.022, 0.1872], ["O", 0.6674, 0.6809, 0.7635], ["O", 0.3097, 0.604, 0.11], ["O", 0.9511, 0.9614, 0.8248], ["Si", 0.4136, 0.341, 0.9213], ["Si", 0.3666, 0.3385, 0.314], ["O", 0.7858, 0.2726, 0.5682], ["Si", 0.4006, 0.7869, 0.3823], ["Si", 0.2009, 0.9826, 0.3733], ["O", 0.4861, 0.3248, 0.8036], ["Si", 0.263, 0.5244, 0.0075], ["N", 0.256, 0.9382, 0.652], ["Si", 0.5864, 0.9613, 0.3113], ["Si", 0.3985, 0.5814, 0.2164], ["O", 0.7108, 0.7083, 0.1561], ["N", 0.3288, 0.9102, 0.4193], ["Si", 0.9401, 0.388, 0.2748], ["O", 0.1953, 0.699, 0.6785], ["Si", 0.8134, 0.2527, 0.6987], ["N", 0.1067, 0.9015, 0.4558], ["N", 0.2845, 0.2532, 0.2395], ["O", 0.6331, 0.157, 0.9979], ["Si", 0.8157, 0.7625, 0.0833], ["N", 0.7925, 0.744, 0.9419], ["Si", 0.5092, 0.9497, 0.8083], ["O", 0.5538, 0.1591, 0.5767], ["Si", 0.0414, 0.9186, 0.9191], ["N", 0.3051, 0.2398, 0.9373], ["Si", 0.3709, 0.905, 0.5684], ["Si", 0.1471, 0.9903, 0.5655], ["O", 0.854, 0.1205, 0.7111], ["O", 0.9164, 0.3356, 0.7379], ["O", 0.9636, 0.5779, 0.884], ["N", 0.614, 0.0477, 0.7863], ["Si", 0.1077, 0.6222, 0.6047], ["Si", 0.1772, 0.3058, 0.9811], ["O", 0.9246, 0.5263, 0.3066], ["O", 0.9172, 0.6732, 0.1214], ["N", 0.9973, 0.7562, 0.3132], ["O", 0.6736, 0.2183, 0.3931], ["O", 0.5707, 0.6292, 0.5791], ["Si", 0.5665, 0.1355, 0.1153], ["Si", 0.8029, 0.2207, 0.4411], ["O", 0.4411, 0.1065, 0.0701], ["N", 0.7093, 0.2497, 0.802], ["O", 0.7112, 0.9328, 0.3606], ["Si", 0.5467, 0.382, 0.1459], ["O", 0.37, 0.5427, 0.5491], ["O", 0.7977, 0.0451, 0.9419], ["Si", 0.6967, 0.1213, 0.8818], ["Si", 0.9323, 0.2494, 0.085], ["Si", 0.2904, 0.5535, 0.4381], ["N", 0.1962, 0.4142, 0.0756], ["N", 0.4848, 0.9413, 0.6548], ["N", 0.912, 0.7528, 0.7366], ["O", 0.0787, 0.3681, 0.2839], ["O", 0.5669, 0.8421, 0.8752], ["O", 0.2031, 0.0821, 0.4737], ["Si", 0.1273, 0.0665, 0.1139], ["Si", 0.6556, 0.7319, 0.8878], ["O", 0.4539, 0.2764, 0.4052], ["Si", 0.0791, 0.5188, 0.8368], ["Si", 0.9923, 0.2852, 0.8402], ["O", 0.0528, 0.1666, 0.8022], ["N", 0.4422, 0.4401, 0.2308], ["O", 0.8732, 0.1306, 0.1347], ["Si", 0.2724, 0.6764, 0.7929], ["O", 0.5137, 0.8394, 0.3206], ["N", 0.0197, 0.9961, 0.0408], ["N", 0.8732, 0.8512, 0.5075], ["O", 0.7859, 0.634, 0.5812], ["O", 0.1657, 0.5847, 0.4859], ["O", 0.5197, 0.0563, 0.3874], ["N", 0.1982, 0.5926, 0.8885], ["Si", 0.9986, 0.8097, 0.4403], ["Si", 0.617, 0.6189, 0.1089], ["Si", 0.5934, 0.0416, 0.6402], ["Si", 0.7882, 0.9645, 0.4719], ["N", 0.3828, 0.0075, 0.862], ["O", 0.004, 0.698, 0.5436], ["O", 0.0382, 0.0328, 0.6305], ["O", 0.7002, 0.9857, 0.5761], ["N", 0.8927, 0.3645, 0.1469], ["N", 0.0978, 0.3749, 0.8753], ["O", 0.1564, 0.96, 0.8574], ["Si", 0.2739, 0.929, 0.8], ["Si", 0.9185, 0.712, 0.8672], ["O", 0.507, 0.6554, 0.1808], ["O", 0.3613, 0.4668, 0.927], ["Si", 0.9751, 0.067, 0.7449], ["Si", 0.3446, 0.0993, 0.9744], ["Si", 0.6787, 0.5912, 0.6592], ["Si", 0.1711, 0.3206, 0.1936], ["O", 0.5929, 0.6435, 0.9751], ["O", 0.2864, 0.4309, 0.3828], ["O", 0.3991, 0.6417, 0.7406], ["O", 0.8497, 0.0882, 0.4456]]}, "structure_after_r2scan": {"lattice_angstrom": [[12.136, 0.104, -0.073], [0.104, 11.312, 0.461], [-0.073, 0.461, 11.71]], "sites_fractional": [["O", 0.2373, 0.0371, 0.0331], ["Si", 0.4405, 0.6268, 0.6102], ["O", 0.6349, 0.4708, 0.1498], ["O", 0.5115, 0.3457, 0.0206], ["Si", 0.8797, 0.7405, 0.6071], ["O", 0.8795, 0.3179, 0.3762], ["Si", 0.5523, 0.1879, 0.4358], ["O", 0.8278, 0.8934, 0.1117], ["O", 0.4008, 0.7597, 0.5392], ["Si", 0.9563, 0.6562, 0.2567], ["O", 0.9167, 0.2559, 0.9475], ["O", 0.32, 0.7943, 0.8271], ["N", 0.6797, 0.4695, 0.7198], ["O", 0.0097, 0.7774, 0.9442], ["O", 0.0758, 0.5288, 0.6981], ["N", 0.1004, 0.2139, 0.0896], ["N", 0.3547, 0.6563, 0.3383], ["O", 0.5645, 0.2332, 0.1943], ["Si", 0.6176, 0.3621, 0.7829], ["Si", 0.8798, 0.0145, 0.0534], ["O", 0.159, 0.0087, 0.2385], ["O", 0.5983, 0.0026, 0.1879], ["O", 0.6634, 0.7031, 0.7559], ["O", 0.297, 0.6136, 0.1138], ["O", 0.9565, 0.9615, 0.8164], ["Si", 0.4139, 0.3522, 0.9266], ["Si", 0.3581, 0.3332, 0.3152], ["O", 0.7746, 0.2987, 0.5663], ["Si", 0.4, 0.789, 0.3867], ["Si", 0.204, 0.987, 0.3697], ["O", 0.4883, 0.343, 0.8104], ["Si", 0.2589, 0.5312, 0.0134], ["N", 0.2583, 0.9502, 0.6475], ["Si", 0.5906, 0.9538, 0.3204], ["Si", 0.3951, 0.587, 0.2119], ["O", 0.7034, 0.7029, 0.151], ["N", 0.3311, 0.9182, 0.4162], ["Si", 0.9506, 0.3852, 0.2744], ["O", 0.1986, 0.7059, 0.6705], ["Si", 0.8074, 0.2686, 0.698], ["N", 0.1118, 0.9041, 0.4575], ["N", 0.2835, 0.2416, 0.2468], ["O", 0.6285, 0.142, 0.997], ["Si", 0.8087, 0.7578, 0.0816], ["N", 0.7901, 0.742, 0.9394], ["Si", 0.502, 0.9467, 0.8129], ["O", 0.5672, 0.158, 0.5746], ["Si", 0.0421, 0.9126, 0.9156], ["N", 0.3076, 0.2484, 0.9388], ["Si", 0.3703, 0.91, 0.5692], ["Si", 0.1468, 0.0001, 0.5595], ["O", 0.8557, 0.1321, 0.699], ["O", 0.9089, 0.3486, 0.7374], ["O", 0.9651, 0.5696, 0.8922], ["N", 0.6112, 0.0393, 0.7892], ["Si", 0.1148, 0.6264, 0.6014], ["Si", 0.1787, 0.3067, 0.9814], ["O", 0.9564, 0.5245, 0.3115], ["O", 0.9098, 0.6697, 0.1292], ["N", 0.9951, 0.7728, 0.3102], ["O", 0.6656, 0.248, 0.3904], ["O", 0.5675, 0.6282, 0.5825], ["Si", 0.5587, 0.1219, 0.1122], ["Si", 0.7898, 0.2409, 0.4446], ["O", 0.4378, 0.093, 0.0664], ["N", 0.7065, 0.2471, 0.8013], ["O", 0.7134, 0.9274, 0.369], ["Si", 0.5375, 0.3733, 0.1524], ["O", 0.3804, 0.5283, 0.543], ["O", 0.8038, 0.0476, 0.9374], ["Si", 0.6924, 0.1126, 0.8819], ["Si", 0.9388, 0.2522, 0.0846], ["Si", 0.2941, 0.5503, 0.4369], ["N", 0.1929, 0.4131, 0.0762], ["N", 0.4818, 0.9394, 0.6578], ["N", 0.9144, 0.7486, 0.7364], ["O", 0.0802, 0.3409, 0.2883], ["O", 0.5584, 0.8341, 0.8898], ["O", 0.1992, 0.093, 0.459], ["Si", 0.1275, 0.0574, 0.105], ["Si", 0.656, 0.7292, 0.887], ["O", 0.4468, 0.2724, 0.41], ["Si", 0.079, 0.5231, 0.8398], ["Si", 0.9906, 0.2904, 0.8371], ["O", 0.0477, 0.1704, 0.7965], ["N", 0.4326, 0.4365, 0.2267], ["O", 0.8835, 0.1252, 0.1336], ["Si", 0.275, 0.6716, 0.7853], ["O", 0.5182, 0.8318, 0.3382], ["N", 0.0221, 0.9911, 0.0336], ["N", 0.8835, 0.8625, 0.507], ["O", 0.7813, 0.6495, 0.5794], ["O", 0.177, 0.5885, 0.4887], ["O", 0.534, 0.0566, 0.3905], ["N", 0.1948, 0.5963, 0.8866], ["Si", 0.001, 0.8209, 0.4375], ["Si", 0.6139, 0.6107, 0.1091], ["Si", 0.5969, 0.0307, 0.643], ["Si", 0.7837, 0.967, 0.4785], ["N", 0.3778, 0.0085, 0.8599], ["O", 0.0055, 0.6963, 0.5411], ["O", 0.0428, 0.0481, 0.6219], ["O", 0.6995, 0.9659, 0.586], ["N", 0.9062, 0.3702, 0.1445], ["N", 0.0974, 0.3731, 0.8736], ["O", 0.1593, 0.9389, 0.8569], ["Si", 0.2749, 0.9293, 0.7967], ["Si", 0.9149, 0.708, 0.8709], ["O", 0.5006, 0.6569, 0.1631], ["O", 0.3644, 0.4818, 0.9437], ["Si", 0.9747, 0.0759, 0.7326], ["Si", 0.3425, 0.0971, 0.9707], ["Si", 0.6794, 0.6068, 0.6616], ["Si", 0.1705, 0.3076, 0.1955], ["O", 0.6048, 0.6221, 0.9706], ["O", 0.2805, 0.4298, 0.3789], ["O", 0.3916, 0.6173, 0.7373], ["O", 0.8283, 0.1012, 0.454]]}, "run_times": ["r²SCAN and HSE06 on the channel's crystal in our DFT code (8 atoms): 8 s on 16 vCPUs (Intel Xeon).", "melt, quench and vibrations of the glass with PET-MAD, 6 runs (118 atoms): 2,823 to 2,901 s each on 4 vCPUs (AMD EPYC).", "r²SCAN relaxation of the glass in our DFT code, 6 runs (118 atoms): 81 to 374 s each on 16 vCPUs (AMD EPYC, Intel Xeon).", "levels of the glass in our DFT code, once with HSE06 and twice with dielectric-dependent PBE0, 6 runs (118 atoms): 159 to 203 s each on 16 vCPUs (AMD EPYC).", "melt and quench of the insulator on the channel with PET-MAD, 10 runs (291 atoms): 828 to 2,012 s each on 16 vCPUs (AMD EPYC, Intel Xeon).", "r²SCAN relaxation of the stack in our DFT code, 10 runs (387 atoms): 128 to 334 s each on 16 vCPUs (AMD EPYC, Intel Xeon)."]}